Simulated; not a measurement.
{"material": "Ru4Al3B2", "space_group": "P4/mmm (123)", "method": "Plane-wave PAW DFT in our DFT code, on a perfect, fully ordered crystal, which may really be disordered, or stable only at another pressure or temperature. The main method, r²SCAN, relaxed it at 0 K within its space group, and searched its primitive cell for a lower electronic or magnetic state. Its Fermi surface is in r²SCAN, PBEsol, LAK (the meta-GGA of Lebeda, Aschebrock and Kümmel), HSE06 and r²SCAN with spin–orbit coupling, all from that structure and any moments, with no further search. Spin–orbit coupling is left out unless it's named. The interpolated bands were cut into sheets at a row of energies, for a thermal mean at 295 K, and Chambers's formula was summed over the electrons' semiclassical orbits on them, without magnetic breakdown. Except in any section on phonons, the scattering isn't calculated. Every state is assumed to have either the same mean free path λ or the same relaxation time, whose size then cancels from the weak-field Hall coefficient. In LAK the sheets are the program's coarser ones, since the run with the usual ones failed. The Hall tensors for assumed scattering in LAK, at 295 K, and any bands' parts of them, come instead from further runs, in which our own code summed the weak-field limit of Chambers's formula over the sheets' triangles, with no orbits. Those sheets were cut at the usual accuracy.", "definitions": "The Hall tensor R is that of E = (R B) × J, and is negative for electrons. Its mean is a third of its trace. The Hall density is 1/|eR|, from that mean, and counts the carriers only for a single round pocket. ρλ is the resistivity times an equal path, and its mean is that of the mean conductivity. The Hall mobility is the size of the mean R over the mean resistivity, so in an anisotropic metal it mixes directions. It's left out where the anisotropy is extreme, or puts it above the mobility for every choice of axes. The ballistic conductance is per area of the named plane. x lies along a, y in the plane of a and b, and z at right angles to both.", "tests": "Our tests, as shares of a Hall tensor's largest component (or of 0.5e-10 m³/C, if that is more), for assumed scattering: in the main method, finer meshes and sheets moved about 4,000 metals' tensors at 0 K by a median 0.3%, about one in 100 by over 10%, and the worst by 56%. Our own sum over the triangles stands in for the orbits where the usual sheets failed, where ρλ differs over tenfold between directions, or where the tensors at 0 and 295 K lie very far apart. In PBEsol, VASP with BoltzTraP2 repeated 131 cells of up to 8 atoms within a median 2.5% for equal paths and 5% for equal times, though a tenth were over about 20% off, and the worst 73%. The finer settings moved the mean transverse magnetoresistance at 100 T nm by a median 0.3% of itself and up to 20%, where it's over 0.001%. HSE06's k-mesh is twice as coarse as the others', and neither it nor the phonons' meshes were tested.", "lab_check": "Our Hall coefficients missed their lab check, which was fixed beforehand for equal paths. In 15 nonmagnetic compounds at room temperature, two of them silicides and none an aluminide, the main method's differed from the measured ones by a median 59%, with one sign wrong, and 5 of 14 elements' signs were wrong too. For equal times the compounds' differed by 57%, with no sign wrong. With the phonons' own scattering they differed by 39%, with no sign wrong, in the 14 that gave a value. Most of the measurements are of films or were read off figures, and three doubtful ones were left out. Other studies of three of our worst misses, which we looked for only afterwards, differ from those used by up to tenfold and lie nearer to ours, so these figures may overstate our errors up to twofold.", "doubts": ["Some of these results are doubtful; see the notes after them."], "with_the_phonons'_scattering": "Its phonons weren't calculated, so its stability is unchecked too.", "Hall_coefficient_at_295_K_for_assumed_scattering_1e-10_m3_C": {"r²SCAN": {"equal_mean_free_paths": {"field along a": 3.3, "field along c": -7.92, "mean": -0.441}, "equal_relaxation_times": {"field along a": 2.3, "field along c": 0.394, "mean": 1.66}}, "PBEsol": {"equal_mean_free_paths": {"field along a": 3.39, "field along c": -6.44, "mean": 0.115}, "equal_relaxation_times": {"field along a": 2.51, "field along c": 0.907, "mean": 1.98}}, "LAK": {"equal_mean_free_paths": {"field along a": 3.2, "field along c": -8.78, "mean": -0.794}, "equal_relaxation_times": {"field along a": 2.11, "field along c": -0.023, "mean": 1.4}}, "HSE06": {"equal_mean_free_paths": {"field along a": 5.01, "field along c": 1.51, "mean": 3.84}, "equal_relaxation_times": {"field along a": 3.09, "field along c": 5.25, "mean": 3.81}}, "r²SCAN with spin–orbit coupling": {"equal_mean_free_paths": {"field along a": 3.22, "field along c": -7.86, "mean": -0.474}, "equal_relaxation_times": {"field along a": 2.46, "field along c": 1.93, "mean": 2.28}}}, "its_mean_for_equal_paths": {"sign": "The methods disagree on its sign.", "range_across_methods_1e-10_m3_C": 4.63, "as_percent_of_their_mean_size": 410.0, "equal_times_give_the_opposite_sign_in": ["r²SCAN", "LAK", "r²SCAN with spin–orbit coupling"]}, "from_that_mean": {"HSE06": {"sign": "as of holes", "Hall_density_1e22_per_cm3": 1.62, "Hall_density_per_atom": 0.19, "Hall_mobility_for_each_nm_of_path_cm2_V_s": 1.41}}, "by_band_in_r²SCAN_for_equal_paths": {"about": "The bands near the Fermi level, upwards in energy, but for those with next to no part. Two that a screw axis sticks together on a face of the zone count as one.", "bands": [{"percent_of_the_conductivity": 0.0, "part_of_the_mean_Hall_coefficient_1e-10_m3_C": 0.017}, {"percent_of_the_conductivity": 8.9, "part_of_the_mean_Hall_coefficient_1e-10_m3_C": 2.15}, {"percent_of_the_conductivity": 24.4, "part_of_the_mean_Hall_coefficient_1e-10_m3_C": -1.91}, {"percent_of_the_conductivity": 28.4, "part_of_the_mean_Hall_coefficient_1e-10_m3_C": -0.695}, {"percent_of_the_conductivity": 23.0, "part_of_the_mean_Hall_coefficient_1e-10_m3_C": 0.005}, {"percent_of_the_conductivity": 15.2, "part_of_the_mean_Hall_coefficient_1e-10_m3_C": -0.007}]}, "magnetoresistance": {"about": "The rise of the resistivity in a field, in % and to no finer than 0.001, for equal paths. It depends only on the field times the path. A mean is over fields and currents along x, y and z. These values have no lab check.", "transverse_mean": {"r²SCAN": {"100 T nm": 2.8, "1000 T nm": 69.0}, "PBEsol": {"100 T nm": 2.8, "1000 T nm": 69.0}, "LAK": {"100 T nm": 2.9, "1000 T nm": 70.0}, "HSE06": {"100 T nm": 2.6, "1000 T nm": 61.0}, "r²SCAN with spin–orbit coupling": {"100 T nm": 2.5, "1000 T nm": 69.0}}, "longitudinal_mean": {"r²SCAN": {"100 T nm": 0.52, "1000 T nm": 6.7}, "PBEsol": {"100 T nm": 0.48, "1000 T nm": 6.0}, "LAK": {"100 T nm": 0.61, "1000 T nm": 7.5}, "HSE06": {"100 T nm": 0.78, "1000 T nm": 12.0}, "r²SCAN with spin–orbit coupling": {"100 T nm": 0.37, "1000 T nm": 6.0}}, "in_r²SCAN_at_100_T_nm": {"field along x": {"current along x": 0.71, "current along y": 4.5, "current along z": 0.75}, "field along y": {"current along x": 4.5, "current along y": 0.71, "current along z": 0.75}, "field along z": {"current along x": 3.2, "current along y": 3.2, "current along z": 0.14}}}, "Fermi_surface": {"r²SCAN": {"rho_lambda_1e-16_ohm_m2": {"along a": 29.0, "along c": 14.3, "mean": 21.6}, "mean_speed_1e5_m_s": 5.01, "ballistic_conductance_1e15_S_m2": {"(001)": 0.445, "(100)": 0.261, "(110)": 0.269, "(101)": 0.431, "(111)": 0.419}}, "PBEsol": {"rho_lambda_1e-16_ohm_m2": {"along a": 28.1, "along c": 14.3, "mean": 21.2}, "mean_speed_1e5_m_s": 4.72, "ballistic_conductance_1e15_S_m2": {"(001)": 0.449, "(100)": 0.269, "(110)": 0.278, "(101)": 0.435, "(111)": 0.422}}, "LAK": {"rho_lambda_1e-16_ohm_m2": {"along a": 30.0, "along c": 14.2, "mean": 21.9}, "mean_speed_1e5_m_s": 5.1, "ballistic_conductance_1e15_S_m2": {"(001)": 0.443, "(100)": 0.253, "(110)": 0.26, "(101)": 0.429, "(111)": 0.416}}, "HSE06": {"rho_lambda_1e-16_ohm_m2": {"along a": 32.5, "along c": 20.5, "mean": 27.2}, "mean_speed_1e5_m_s": 6.46, "ballistic_conductance_1e15_S_m2": {"(001)": 0.325, "(100)": 0.238, "(110)": 0.236, "(101)": 0.319, "(111)": 0.313}}, "r²SCAN with spin–orbit coupling": {"rho_lambda_1e-16_ohm_m2": {"along a": 30.8, "along c": 14.3, "mean": 22.2}, "mean_speed_1e5_m_s": 4.73, "ballistic_conductance_1e15_S_m2": {"(001)": 0.446, "(100)": 0.252, "(110)": 0.26, "(101)": 0.429, "(111)": 0.414}}}, "at_0_K": {"Hall_coefficient_1e-10_m3_C": {"r²SCAN": {"equal_mean_free_paths": {"field along a": 3.11, "field along c": -13.2, "mean": -2.33}, "equal_relaxation_times": {"field along a": 2.48, "field along c": -1.02, "mean": 1.31}}}, "largest_change_of_a_component_with_finer_meshes_and_sheets_in_r²SCAN": {"equal_mean_free_paths": {"1e-10_m3_C": 0.059, "percent_of_the_largest_component": 0.4}, "equal_relaxation_times": {"1e-10_m3_C": 0.037, "percent_of_the_largest_component": 1.5}}}, "copper_calculated_likewise": {"Hall_coefficient_at_295_K_1e-10_m3_C": {"with_the_phonons'_scattering": {"r²SCAN": -0.399, "PBEsol": -0.389, "RPBE": -0.477}, "equal_mean_free_paths": {"r²SCAN": -0.357, "PBEsol": -0.358, "LAK": -0.35, "HSE06": -0.375}, "equal_relaxation_times": {"r²SCAN": -0.452, "PBEsol": -0.453, "LAK": -0.444, "HSE06": -0.472}}, "transverse_magnetoresistance_at_100_T_nm_percent": {"r²SCAN": 0.027, "PBEsol": 0.027, "LAK": 0.027, "HSE06": 0.028}}, "structure_in_r²SCAN": {"conventional_cell": {"lengths_A": [8.4861, 8.4861, 2.9251], "angles_deg": [90.0, 90.0, 90.0]}, "primitive_vectors_A": [[8.4861, 0.0, 0.0], [0.0, 8.4861, 0.0], [0.0, 0.0, 2.9251]], "fractional_sites": [["Ru", 0.3239, 0.3239, 0.0], ["Ru", 0.6761, 0.6761, 0.0], ["Ru", 0.6761, 0.3239, 0.0], ["Ru", 0.3239, 0.6761, 0.0], ["Ru", 0.255, 0.0, 0.0], ["Ru", 0.745, 0.0, 0.0], ["Ru", 0.0, 0.255, 0.0], ["Ru", 0.0, 0.745, 0.0], ["Al", 0.0, 0.0, 0.5], ["Al", 0.5, 0.5, 0.5], ["Al", 0.1535, 0.5, 0.5], ["Al", 0.8465, 0.5, 0.5], ["Al", 0.5, 0.1535, 0.5], ["Al", 0.5, 0.8465, 0.5], ["B", 0.1941, 0.1941, 0.5], ["B", 0.8059, 0.8059, 0.5], ["B", 0.8059, 0.1941, 0.5], ["B", 0.1941, 0.8059, 0.5]]}, "notes_on_the_results": {"doubts": ["In HSE06 the program warned of a possible lower state, with a gap or unpaired spins, though true metals can get that warning too. None was searched for.", "The mean Hall coefficient's sign depends on the scattering: r²SCAN's for equal paths is the opposite of that for equal times, and so may be wrong.", "In r²SCAN its bands' parts of the mean Hall coefficient for equal paths nearly cancel, so unequal scattering could change even its sign.", "In r²SCAN its ρλ differs 2-fold between directions, so a polycrystal's Hall coefficient can lie far from this mean."]}, "run_times": ["r²SCAN relaxation of the crystal, with a search for lower electronic states, in our DFT code (18 atoms): 72 s on 32 vCPUs (AMD EPYC).", "r²SCAN Fermi sheets at 295 K, with their orbits in a magnetic field, in our DFT code (18 atoms): 488 s on 16 vCPUs (Intel Xeon).", "r²SCAN Fermi sheets at 0 K, with their orbits in a magnetic field, in our DFT code, 2 runs (18 atoms): 23 to 65 s each on 16 vCPUs (Intel Xeon).", "PBEsol Fermi sheets at 295 K, with their orbits in a magnetic field, in our DFT code (18 atoms): 212 s on 16 vCPUs (Intel Xeon).", "LAK Fermi sheets at 295 K, with their orbits in a magnetic field, in our DFT code, in which at least one calculation stopped for want of memory: 98 s on 16 vCPUs (AMD EPYC).", "LAK Fermi sheets at 295 K, with their orbits in a magnetic field, in our DFT code (18 atoms): 49 s on 16 vCPUs (Intel Xeon).", "HSE06 Fermi sheets at 295 K, with their orbits in a magnetic field, in our DFT code (18 atoms): 285 s on 16 vCPUs (Intel Xeon).", "r²SCAN with spin–orbit coupling Fermi sheets at 295 K, with their orbits in a magnetic field, in our DFT code (18 atoms): 239 s on 16 vCPUs (AMD EPYC).", "LAK Fermi sheets at 295 K, for the sum over their triangles, in our DFT code (18 atoms): 143 s on 16 vCPUs (AMD EPYC)."]}